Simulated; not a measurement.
{"formula": "U3Hf2ZrN6", "space_group": "C2/m", "property": "orbital make-up of the electronic states", "method": {"name": "r²SCAN, with Löwdin's projections of the states", "program": "our DFT code", "known_error": "In our tests on 61 crystals, our DFT code and VASP agreed within 0.05 eV on a centre and 1 point on a share nine times in ten, but another choice of orbitals often changes a share by 10 to 60% of itself, and typically moves a centre by 0.1 eV, or by 0.3 for an early metal's d and 0.7 for a metal's p."}, "notes": ["Our DFT code projects the states on free atoms' orbitals, made orthogonal by Löwdin's method, and our own script averages over energy, so counts and shares are approximate.", "A shell's centre is the mean energy of the middle 80% of its filled states, over all its element's atoms, and its marks are the means around their 10% and 90% points. Its count includes its share of the bonds, so a formally empty shell has one too.", "What a shell has below the lowest energy that is counted, as in the 2s bands of N, O and F, is left out, so its count can be short.", "Energies are from the Fermi level, and states are counted down to −12 eV. A shell may have gaps between its marks, so its centre is a mean and needn't be a level. Weight in a distant band can pull a mark far out, and the centre too.", "In reality the 5f states of U are much changed by spin–orbit coupling and by correlation, which are left out, so their figures are only a rough guide.", "Densities of states are of both spins, and are converged to about 5%, except beside narrow peaks and in dips. Those at the Fermi level are averaged over about 0.1 eV, so beside a steep edge they take in its tail.", "The rest of the states lies in shells that aren't named, such as most elements' outer s, or in no orbital, as between the atoms. Most metals' empty p shells aren't projected on, so their neighbours' counts and shares take in part of that weight.", "The d shell of U is wide enough to take in part of the neighbours' states, so its weight in the filled states and at the Fermi level can be too high.", "These states are calculated without spin–orbit coupling, which would split Hf 5d.", "The remaining notes are on the crystal's structure and ground state.", "A partly filled 5f shell has several states in r²SCAN, and a calculation can end in one that is up to 0.1 eV per atom above the lowest, with another gap and another ranking of the magnetic orders. In our tests, r²SCAN's volumes for metals with moments on uranium ran from 4% too small to 7% too large. In our tests against measurement, r²SCAN bound U₂N₃ too strongly, by 0.12 to 0.15 eV per atom, though it had UN's formation energy right.", "DFT can miss strong correlation in the 5f bands of uranium, so the real states at the Fermi level may be quite different.", "r²SCAN can give a metal moments that are too large, or that the real one lacks, and can choose the wrong order."], "caution": "The crystal's structure or ground state is in some doubt; see the notes after the results.", "values": {"filled_shells": {"U 6d": {"electrons_per_atom": 2.0, "centre_eV": -3.47, "lower_mark_eV": -6.2, "upper_mark_eV": -0.6}, "U 5f": {"electrons_per_atom": 2.9, "centre_eV": -1.08, "lower_mark_eV": -4.1, "upper_mark_eV": -0.3}, "Hf 5d": {"electrons_per_atom": 2.2, "centre_eV": -4.27, "lower_mark_eV": -6.2, "upper_mark_eV": -1.0}, "Zr 4d": {"electrons_per_atom": 2.3, "centre_eV": -3.95, "lower_mark_eV": -6.2, "upper_mark_eV": -0.8}, "N 2p": {"electrons_per_atom": 3.9, "centre_eV": -4.6, "lower_mark_eV": -6.2, "upper_mark_eV": -3.4}}, "states_at_the_fermi_level_per_eV_per_atom": 0.35, "mean_states_per_eV_per_atom_in_ranges_from_the_fermi_level": {"−1.5 to 0 eV": 0.56, "−0.3 to 0 eV": 0.38, "0 to 0.3 eV": 0.45, "0 to 1.5 eV": 0.9}, "shares_at_the_fermi_level_percent": {"U 5f": 53, "U 6d": 20, "Hf 5d": 10, "Zr 4d": 8, "N 2p": 7, "the rest": 2}, "states_at_the_fermi_level_per_eV_per_atom_of_its_element": {"U 6d": 0.28, "U 5f": 0.74, "Hf 5d": 0.21, "Zr 4d": 0.33, "N 2p": 0.051}}, "structure": {"cell": {"a": 5.65, "b": 9.785, "c": 6.021, "beta": 108.24}, "sites": [["U", "2a", 0, 0, 0], ["U", "4g", 0, 0.3338, 0], ["Hf", "4h", 0, 0.1667, 0.5], ["Zr", "2d", 0, 0.5, 0.5], ["N", "4i", 0.2347, 0, 0.718], ["N", "8j", 0.2418, 0.3311, 0.7185]], "relaxed_in": "r²SCAN", "starting_structure": "a calculated one from the Alexandria database"}, "ground_state": {"method": "r²SCAN", "program": "our DFT code", "energy_above_hull_meV_per_atom": 1, "magnetic_order": "ferromagnetic"}, "notes_on_the_results": {"notes": ["Within 1.5 eV of the Fermi level the density of states, per eV and atom and averaged over about 0.1 eV, is highest (1.90) at the upper end of that range. Within 1.5 eV of the Fermi level it is lowest (0.24) at the lower end of that range.", "The remaining notes are on the crystal's structure and ground state.", "The ground state's moments on uranium are the spins alone, without the orbital moments that spin–orbit coupling brings. The real moments on uranium, and their order, may be quite different, and in many such metals they vanish."]}, "run_times": {"this_property": ["Our DFT code, r²SCAN single point with density of states (12 atoms, 384 k-points, 2,352-point k-mesh for the density of states, spin-polarised): 71 s on 16 vCPUs (AMD EPYC)."]}}